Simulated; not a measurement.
{"series": "Ions by the loss of CO from Cr(CO)5L (L neutral), in the gas", "what_changes": "the ligand L", "about": "These values are gathered from the members' own records, and the series may have further members that aren't given here. A pair of members is compared in the methods that have both. The methods disagree on it if two put it in opposite orders, each by more than any stated margin, and it's otherwise too close to tell if one is within that margin. Signs are counted likewise. A percentage is null where the mean size is within the margin. Agreement between methods doesn't show that they're right.", "quantities": [{"quantity": "the threshold at 0 K of dissociative ionisation, in eV", "methods_and_checks": ["A threshold is the least energy that an electron has to bring for the parts at rest, with no barrier or resonance calculated, and a negative one means that the step gives out energy. Single points in PySCF, in a triple-zeta basis with diffuse functions (quadruple zeta for CCSD(T)), on ωB97X-D3(BJ) structures, with a shared spin–orbit shift and, unless the value is vertical, zero-point energy. A member may never have been made. Each ion has the lowest form that any start reached. Other isomers weren't searched for, and may lie lower. The check that follows covers only the members that are marked as within it. On 16 measured thresholds of dissociative ionisation (of halomethanes, three hydrides and three carbonyls), ωB97M-V is off by a mean of 0.25 eV (2.1%), which passes the limit of 3% that was set beforehand, as do its trends."], "members": [{"member": "e⁻ + Cr(C2H4)(CO)5 → Cr(C2H4)(CO)4⁺ + CO + 2 e⁻ (L = C2H4, ethylene)", "note": "The methods disagree on the spin of Cr(C2H4)(CO)4⁺: the doublet is lower in r²SCAN-D4 and B2GP-PLYP-D3(BJ), by up to 0.41 eV. The relaxed Cr(C2H4)(CO)4⁺ is taken as the quartet in every method. ωB97M-V lies 0.66 eV outside the other functionals' range for this value, so the main value is unsure. In smaller compounds of transition metals where it did so, CCSD(T) usually lay towards the others. Its own record has more doubts.", "ωB97M-V": 8.28, "PBE0-D3(BJ)": 8.94, "r²SCAN-D4": 9.66, "B2GP-PLYP-D3(BJ)": 10.47}, {"member": "e⁻ + Cr(CO)6 → Cr(CO)5⁺ + CO + 2 e⁻ (L = CO, carbonyl)", "note": "It's within the check. ωB97M-V's threshold for Cr(CO)5⁺ + CO is 0.61 eV (6%) below the measured value that our check had for this molecule. Either may be at fault. The methods disagree on the spin of Cr(CO)5⁺: the quartet is lower in ωB97M-V, by up to 0.03 eV. The relaxed Cr(CO)5⁺ is taken as the doublet in every method. Its own record has more doubts.", "ωB97M-V": 9.09, "PBE0-D3(BJ)": 9.85, "r²SCAN-D4": 10.3, "B2GP-PLYP-D3(BJ)": 10.92}, {"member": "e⁻ + Cr(CO)5(N2) → Cr(CO)4(N2)⁺ + CO + 2 e⁻ (L = N2, dinitrogen)", "note": "It's within the check. The methods disagree on the spin of Cr(CO)4(N2)⁺: the doublet is lower in r²SCAN-D4 and B2GP-PLYP-D3(BJ), by up to 0.19 eV. The relaxed Cr(CO)4(N2)⁺ is taken as the quartet in every method. ωB97M-V lies 0.79 eV outside the other functionals' range for this value, so the main value is unsure. In smaller compounds of transition metals where it did so, CCSD(T) usually lay towards the others. Its own record has more doubts.", "ωB97M-V": 8.46, "PBE0-D3(BJ)": 9.25, "r²SCAN-D4": 10.03, "B2GP-PLYP-D3(BJ)": 10.7}, {"member": "e⁻ + Cr(CO)5(CNMe) → Cr(CO)4(CNMe)⁺ + CO + 2 e⁻ (L = CNMe, methyl isocyanide)", "note": "It's within the check. The methods disagree on the spin of Cr(CO)4(CNMe)⁺: the doublet is lower in r²SCAN-D4 and B2GP-PLYP-D3(BJ), by up to 0.39 eV. The relaxed Cr(CO)4(CNMe)⁺ is taken as the quartet in every method. ωB97M-V lies 0.76 eV outside the other functionals' range for this value, so the main value is unsure. In smaller compounds of transition metals where it did so, CCSD(T) usually lay towards the others. Its own record has more doubts.", "ωB97M-V": 8.13, "PBE0-D3(BJ)": 8.89, "r²SCAN-D4": 9.49, "B2GP-PLYP-D3(BJ)": 10.43}, {"member": "e⁻ + Cr(CO)5(PF3) → Cr(CO)4(PF3)⁺ + CO + 2 e⁻ (L = PF3, trifluorophosphine)", "note": "The methods disagree on the spin of Cr(CO)4(PF3)⁺: the quartet is lower in ωB97M-V, by up to 0.02 eV. The relaxed Cr(CO)4(PF3)⁺ is taken as the doublet in every method. ωB97M-V lies 0.68 eV outside the other functionals' range for this value, so the main value is unsure. In smaller compounds of transition metals where it did so, CCSD(T) usually lay towards the others. Its own record has more doubts.", "ωB97M-V": 9.26, "PBE0-D3(BJ)": 9.93, "r²SCAN-D4": 10.31, "B2GP-PLYP-D3(BJ)": 11.02}, {"member": "e⁻ + Cr(CO)5(PH3) → Cr(CO)4(PH3)⁺ + CO + 2 e⁻ (L = PH3, phosphine)", "note": "The methods disagree on the spin of Cr(CO)4(PH3)⁺: the doublet is lower in r²SCAN-D4 and B2GP-PLYP-D3(BJ), by up to 0.34 eV. The relaxed Cr(CO)4(PH3)⁺ is taken as the quartet in every method. ωB97M-V lies 0.70 eV outside the other functionals' range for this value, so the main value is unsure. In smaller compounds of transition metals where it did so, CCSD(T) usually lay towards the others. Its own record has more doubts.", "ωB97M-V": 8.39, "PBE0-D3(BJ)": 9.09, "r²SCAN-D4": 9.69, "B2GP-PLYP-D3(BJ)": 10.69}, {"member": "e⁻ + Cr(CO)5(NH3) → Cr(CO)4(NH3)⁺ + CO + 2 e⁻ (L = NH3, ammine)", "note": "The methods disagree on the spin of Cr(CO)4(NH3)⁺: the doublet is lower in B2GP-PLYP-D3(BJ), by up to 0.24 eV. The relaxed Cr(CO)4(NH3)⁺ is taken as the quartet in every method. ωB97M-V lies 0.67 eV outside the other functionals' range for this value, so the main value is unsure. In smaller compounds of transition metals where it did so, CCSD(T) usually lay towards the others. Its own record has more doubts.", "ωB97M-V": 7.8, "PBE0-D3(BJ)": 8.48, "r²SCAN-D4": 9.13, "B2GP-PLYP-D3(BJ)": 10.01}, {"member": "e⁻ + Cr(CO)5(NCMe) → Cr(CO)4(NCMe)⁺ + CO + 2 e⁻ (L = NCMe, acetonitrile)", "note": "The methods disagree on the spin of Cr(CO)4(NCMe)⁺: the doublet is lower in r²SCAN-D4 and B2GP-PLYP-D3(BJ), by up to 0.29 eV. The relaxed Cr(CO)4(NCMe)⁺ is taken as the quartet in every method. ωB97M-V lies 0.71 eV outside the other functionals' range for this value, so the main value is unsure. In smaller compounds of transition metals where it did so, CCSD(T) usually lay towards the others. Its own record has more doubts.", "ωB97M-V": 7.65, "PBE0-D3(BJ)": 8.35, "r²SCAN-D4": 8.99, "B2GP-PLYP-D3(BJ)": 9.9}, {"member": "e⁻ + Cr(CO)5(OH2) → Cr(CO)4(OH2)⁺ + CO + 2 e⁻ (L = OH2, aqua)", "note": "The methods disagree on the spin of Cr(CO)4(OH2)⁺: the doublet is lower in r²SCAN-D4 and B2GP-PLYP-D3(BJ), by up to 0.29 eV. The relaxed Cr(CO)4(OH2)⁺ is taken as the quartet in every method. ωB97M-V lies 0.67 eV outside the other functionals' range for this value, so the main value is unsure. In smaller compounds of transition metals where it did so, CCSD(T) usually lay towards the others. Its own record has more doubts.", "ωB97M-V": 7.77, "PBE0-D3(BJ)": 8.44, "r²SCAN-D4": 9.17, "B2GP-PLYP-D3(BJ)": 9.91}, {"member": "e⁻ + Cr(CO)5(SMe2) → Cr(CO)4(SMe2)⁺ + CO + 2 e⁻ (L = SMe2, dimethyl sulfide)", "note": "The methods disagree on the spin of Cr(CO)4(SMe2)⁺: the quartet is lower in ωB97M-V, by up to 0.05 eV. The relaxed Cr(CO)4(SMe2)⁺ is taken as the doublet in every method. ωB97M-V lies 0.59 eV outside the other functionals' range for this value, so the main value is unsure. In smaller compounds of transition metals where it did so, CCSD(T) usually lay towards the others. Its own record has more doubts.", "ωB97M-V": 8.09, "PBE0-D3(BJ)": 8.68, "r²SCAN-D4": 9.03, "B2GP-PLYP-D3(BJ)": 9.82}], "agreement": {"margin": 0.05, "all methods": {"on_each_member's_sign": {"agree": 10, "disagree": 0}, "on_each_pair's_order": {"agree": 35, "disagree": 3, "too_close_to_tell": 7}}, "PBE0-D3(BJ) against ωB97M-V": {"on_each_member's_sign": {"agree": 10, "disagree": 0}, "on_each_pair's_order": {"agree": 42, "disagree": 0, "too_close_to_tell": 3}, "mean_difference": 0.698, "mean_absolute_difference_as_percent_of_the_mean_size": 8.4, "mean_absolute_difference_in_changes_between_members_as_percent_of_their_mean_size": 10.9}, "r²SCAN-D4 against ωB97M-V": {"on_each_member's_sign": {"agree": 10, "disagree": 0}, "on_each_pair's_order": {"agree": 38, "disagree": 2, "too_close_to_tell": 5}, "mean_difference": 1.29, "mean_absolute_difference_as_percent_of_the_mean_size": 15.5, "mean_absolute_difference_in_changes_between_members_as_percent_of_their_mean_size": 32.6}, "B2GP-PLYP-D3(BJ) against ωB97M-V": {"on_each_member's_sign": {"agree": 10, "disagree": 0}, "on_each_pair's_order": {"agree": 37, "disagree": 3, "too_close_to_tell": 5}, "mean_difference": 2.09, "mean_absolute_difference_as_percent_of_the_mean_size": 25.3, "mean_absolute_difference_in_changes_between_members_as_percent_of_their_mean_size": 40.3}}}, {"quantity": "the threshold at 0 K of dissociative attachment, with the electron on what remains, in eV", "methods_and_checks": ["A threshold is the least energy that an electron has to bring for the parts at rest, with no barrier or resonance calculated, and a negative one means that the step gives out energy. Single points in PySCF, in a triple-zeta basis with diffuse functions (quadruple zeta for CCSD(T)), on ωB97X-D3(BJ) structures, with a shared spin–orbit shift and, unless the value is vertical, zero-point energy. A member may never have been made. Each ion has the lowest form that any start reached. Other isomers weren't searched for, and may lie lower. Thresholds of attachment aren't checked against measurements."], "members": [{"member": "e⁻ + Cr(C2H4)(CO)5 → Cr(C2H4)(CO)4⁻ + CO (L = C2H4, ethylene)", "note": "In the reference determinant of B2GP-PLYP-D3(BJ), Cr(C2H4)(CO)4⁻ is a mixture of spins (⟨S²⟩ is 1.09, against 0.75 for a pure doublet), which makes B2GP-PLYP-D3(BJ) less sure.", "ωB97M-V": -0.08, "PBE0-D3(BJ)": -0.17, "r²SCAN-D4": -0.24, "B2GP-PLYP-D3(BJ)": 0.42}, {"member": "e⁻ + Cr(CO)6 → Cr(CO)5⁻ + CO (L = CO, carbonyl)", "note": "In the reference determinant of B2GP-PLYP-D3(BJ), Cr(CO)5⁻ is a mixture of spins (⟨S²⟩ is 1.06, against 0.75 for a pure doublet), which makes B2GP-PLYP-D3(BJ) less sure.", "ωB97M-V": -0.25, "PBE0-D3(BJ)": -0.34, "r²SCAN-D4": -0.49, "B2GP-PLYP-D3(BJ)": 0.26}, {"member": "e⁻ + Cr(CO)5(N2) → Cr(CO)4(N2)⁻ + CO (L = N2, dinitrogen)", "note": "The double hybrid lies 0.62 eV outside the other functionals' range for this value. Either side may be wrong, as where one determinant describes a species badly. In the reference determinant of B2GP-PLYP-D3(BJ), Cr(CO)4(N2)⁻ is a mixture of spins (⟨S²⟩ is 1.17, against 0.75 for a pure doublet), which makes B2GP-PLYP-D3(BJ) less sure.", "ωB97M-V": -0.11, "PBE0-D3(BJ)": -0.28, "r²SCAN-D4": -0.46, "B2GP-PLYP-D3(BJ)": 0.52}, {"member": "e⁻ + Cr(CO)5(CNMe) → Cr(CO)4(CNMe)⁻ + CO (L = CNMe, methyl isocyanide)", "note": "The double hybrid lies 0.75 eV outside the other functionals' range for this value. Either side may be wrong, as where one determinant describes a species badly. In the reference determinant of B2GP-PLYP-D3(BJ), Cr(CO)4(CNMe)⁻ is a mixture of spins (⟨S²⟩ is 1.19, against 0.75 for a pure doublet), which makes B2GP-PLYP-D3(BJ) less sure.", "ωB97M-V": 0.27, "PBE0-D3(BJ)": 0.18, "r²SCAN-D4": -0.01, "B2GP-PLYP-D3(BJ)": 1.02}, {"member": "e⁻ + Cr(CO)5(PF3) → Cr(CO)4(PF3)⁻ + CO (L = PF3, trifluorophosphine)", "note": "In the reference determinant of B2GP-PLYP-D3(BJ), Cr(CO)4(PF3)⁻ is a mixture of spins (⟨S²⟩ is 0.94, against 0.75 for a pure doublet), which makes B2GP-PLYP-D3(BJ) less sure.", "ωB97M-V": -0.45, "PBE0-D3(BJ)": -0.46, "r²SCAN-D4": -0.57, "B2GP-PLYP-D3(BJ)": -0.24}, {"member": "e⁻ + Cr(CO)5(PH3) → Cr(CO)4(PH3)⁻ + CO (L = PH3, phosphine)", "note": "In the reference determinant of B2GP-PLYP-D3(BJ), Cr(CO)4(PH3)⁻ is a mixture of spins (⟨S²⟩ is 1.08, against 0.75 for a pure doublet), which makes B2GP-PLYP-D3(BJ) less sure.", "ωB97M-V": 0.17, "PBE0-D3(BJ)": 0.14, "r²SCAN-D4": -0.01, "B2GP-PLYP-D3(BJ)": 0.74}, {"member": "e⁻ + Cr(CO)5(NH3) → Cr(CO)4(NH3)⁻ + CO (L = NH3, ammine)", "ωB97M-V": 0.47, "PBE0-D3(BJ)": 0.44, "r²SCAN-D4": 0.32, "B2GP-PLYP-D3(BJ)": 0.48}, {"member": "e⁻ + Cr(CO)5(NCMe) → Cr(CO)4(NCMe)⁻ (rearranged) + CO (L = NCMe, acetonitrile)", "note": "Cr(CO)4(NCMe)⁻ has 1 stretched or broken Cr–N bond (3.24 Å), 1 stretched or broken C–C bond (3.20 Å) and 2 new Cr–C contacts at a bonding distance (2.07, 2.17 Å). So this value isn't comparable with an intact ion's. That form came from a start with a ligand already split, which anions with most other ligands didn't have. The methods disagree on the form of Cr(CO)4(NCMe)⁻: another is lower in B2GP-PLYP-D3(BJ), by up to 0.33 eV. ωB97M-V lies 0.43 eV outside the other functionals' range for this value, so the main value is unsure. In smaller compounds of transition metals where it did so, CCSD(T) usually lay towards the others. Its own record has more doubts.", "ωB97M-V": -0.38, "PBE0-D3(BJ)": 0.05, "r²SCAN-D4": 0.07, "B2GP-PLYP-D3(BJ)": 1.31}, {"member": "e⁻ + Cr(CO)5(OH2) → Cr(CO)4(OH2)⁻ + CO (L = OH2, aqua)", "ωB97M-V": 0.29, "PBE0-D3(BJ)": 0.21, "r²SCAN-D4": 0.1, "B2GP-PLYP-D3(BJ)": 0.22}, {"member": "e⁻ + Cr(CO)5(SMe2) → Cr(CO)4(SMe2)⁻ (rearranged) + CO (L = SMe2, dimethyl sulfide)", "note": "Cr(CO)4(SMe2)⁻ has 1 stretched or broken C–S bond (3.52 Å) and 1 new Cr–C contact at a bonding distance (2.18 Å). So this value isn't comparable with an intact ion's. That form came from a start with a ligand already split, which anions with most other ligands didn't have. The methods disagree on the form of Cr(CO)4(SMe2)⁻: another is lower in B2GP-PLYP-D3(BJ), by up to 0.40 eV. The double hybrid lies 1.32 eV outside the other functionals' range for this value. Either side may be wrong, as where one determinant describes a species badly. Its own record has more doubts.", "ωB97M-V": -0.33, "PBE0-D3(BJ)": -0.06, "r²SCAN-D4": -0.14}]}]}